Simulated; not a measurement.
{"formula": "Ti12IrIn3", "space_group": "P4/mmm", "property": "magnetic ordering temperature, exchange couplings and magnons", "method": {"name": "r²SCAN linear response, with a classical Monte Carlo", "program": "The DFT code and UppASD 6.0.2"}, "notes": ["The spins are turned slightly, with all the electrons free to relax, and the energy is mapped on E = −Σ J e·e over pairs of unit vectors, so a positive J favours parallel spins.", "The model leaves out anisotropy, which can hold a collinear order against a small gain.", "The Curie–Weiss temperature is much rougher than an ordering temperature, and can have the wrong sign where couplings compete.", "A coupling's neighbours are the number of such pairs that an atom of its first site has, on average.", "An element's sites are numbered as they come in the structure.", "The values leave out spin–orbit coupling.", "The remaining notes are on the crystal's structure and ground state.", "r²SCAN can give a metal moments that are too large, or that the real one lacks, and can choose the wrong order."], "caution": "Some of these results are doubtful; see the notes after them.", "structure": {"cell": {"a": 4.321, "c": 15.362}, "sites": [["Ti", "1a", 0, 0, 0], ["Ti", "1b", 0, 0, 0.5], ["Ti", "2g", 0, 0, 0.2344], ["Ti", "4i", 0, 0.5, 0.1069], ["Ti", "4i", 0, 0.5, 0.3679], ["Ir", "1c", 0.5, 0.5, 0], ["In", "1d", 0.5, 0.5, 0.5], ["In", "2h", 0.5, 0.5, 0.2391]], "relaxed_in": "r²SCAN", "starting_structure": "a calculated one from the Alexandria database"}, "values": {"curie_temperature_K": null, "mean_field_temperature_K": null, "curie_weiss_temperature_K": 455, "model_keeps_the_order": false, "magnon_bandwidth_meV": null, "mean_spins_with_what_they_induce_μB": {"Ti1": 1.14, "Ti2": 1.58, "Ti3": 1.68, "Ti4": 0.63, "Ti5": 1.45}, "chief_couplings": [{"pair": "Ti1–Ti4", "distance_Å": 2.71, "neighbours": 8, "J_meV": 11.8}, {"pair": "Ti3–Ti4", "distance_Å": 2.92, "neighbours": 4, "J_meV": 17.1}, {"pair": "Ti3–Ti4", "distance_Å": 5.21, "neighbours": 8, "J_meV": 3.7}, {"pair": "Ti2–Ti5", "distance_Å": 2.96, "neighbours": 8, "J_meV": 16.6}, {"pair": "Ti3–Ti5", "distance_Å": 2.98, "neighbours": 4, "J_meV": 19.0}, {"pair": "Ti4–Ti4", "distance_Å": 3.06, "neighbours": 4, "J_meV": -0.6}, {"pair": "Ti5–Ti5", "distance_Å": 3.06, "neighbours": 4, "J_meV": 13.1}, {"pair": "Ti1–Ti3", "distance_Å": 3.6, "neighbours": 2, "J_meV": -11.4}]}, "ground_state": {"method": "r²SCAN", "program": "dft", "energy_above_hull_meV_per_atom": 34, "magnetic_order": "ferromagnetic", "kind_of_order_is_decided_in_this_method": false}, "notes_on_the_results": {"notes": ["In this calculation it is a metal. The moments on In1 (0.15 μB) and In2 (0.12 μB) count as induced, and not as spins. Induced moments are by Hirshfeld's partitioning.", "All of one atom's couplings add up to: Ti1 +72.5, Ti2 +152, Ti3 +145, Ti4 +61.0, Ti5 +136 meV. The model fades them out between 12 and 24 Å, and each sum is of the faded ones, though the chief couplings are given whole.", "Cooled in UppASD, the model ends in a spiral or canted state, 0.35 meV per spin below this order. That gain is 0.6% of the cooled state's energy. In that state the Ti3–Ti5 pairs at 2.98 Å that are parallel in this order have a mean cosine of +0.91, and the Ti3–Ti4 pairs at 5.67 Å that are parallel in this order have a mean cosine of +0.35.", "In a classical Monte Carlo (UppASD) the cooled state orders at 362 K, against 540 K in mean field. Since that state isn't the collinear order that was calculated, neither of its temperatures is given as a value. Couplings from small turns may not hold so far from the calculated order, so they suggest only that turning some spins would lower it. Pairs with the small moments of Ti1 and Ti4 carry 47% of the couplings. Such moments change their size as they turn, which the model leaves out, so the temperatures are rough.", "The response is on a k-mesh of 432 points, with a smearing of 0.1 eV.", "A metal's distant couplings converge slowly. In our test on 142 metals of up to 16 atoms, by the force theorem, a k-mesh 1.5 times as fine, with the couplings faded out by 36 Å, changed the mean-field temperature by a median 1%. It changed those stiffnesses and magnon speeds that we would give as values by a median 3%, and one in ten by over 14%, and it reversed the order's stability against small turns in 9 of the metals.", "The remaining notes are on the crystal's structure and ground state.", "The magnetic order is undecided, since the lowest states are too close to rank with confidence."]}, "run_times": {"this_property": ["r²SCAN single point (16 atoms, 50 k-points, spin-polarised, light settings): 17 s on 4 vCPUs (AMD EPYC).", "r²SCAN single point with exchange couplings (16 atoms, 432 k-points, spin-polarised): 19 min on 60 vCPUs (Intel Xeon).", "UppASD, classical Heisenberg Monte Carlo temperature scan with the model's ground state (12 spins and 14,460 couplings per cell, supercells of some thousands of spins): 37 min on 4 vCPUs (AMD EPYC).", "Together these used 21 vCPU-hours."]}}